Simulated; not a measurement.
{"material": "amorphous P₂O₅ on monolayer WSe₂", "family": "amorphous insulators on monolayer channels", "design": {"channel": "WSe2", "host": "P", "guest": null, "share": 0.3, "nitrogen": 0}, "what": "one periodic stack of amorphous P₂O₅ and monolayer WSe₂, with two interfaces", "formula": "W12H8O99P38Se24", "method": "A stack is periodic, with one perfect trigonal prismatic sheet of 12 formula units between the two faces of a film of the insulator. The film was melted and quenched alone by the learned potential PET-MAD, with every mass set to 25 u, and four hydrogens on each face, which extra anions balance (two H₂O in an oxide). Restraints kept it within 21 Å, the anions apart, and each hydrogen on an anion near its face. That potential, with D3's dispersion, laid the sheet on the film and set the stack's height. Then r²SCAN+rVV10 relaxed its atoms for up to about eight steps at Γ, and r²SCAN at one other k-point lined up the sheet and the film's middle by the potentials at their atoms. The insulator's edges are medians over 6 cells of the glass alone, which PET-MAD quenched and r²SCAN relaxed. They are from PBE0 with 1/ε∞ of exact exchange, in one snapshot of PET-MAD's zero-point and 300 K vibrations. The sheet is cut from the 2H crystal, as r²SCAN+rVV10 relaxes that. Its edges are the free sheet's in HSE06, each moved as spin–orbit coupling moves r²SCAN's. The code is our DFT code, but for the crystal, the spin–orbit shifts and the glass's ε∞, which are VASP's.", "check_against_measurements": {"summary": "This method failed its check, against 20 barriers for holes by photoemission on MoS₂ and WS₂ of one or more layers. A change of insulator was 1.31 eV off (root mean square), where 0.5 was allowed and predicting no change gives 1.28. The values were 1.0 eV off, and the worst, one each of TiO₂ and ZnO, 2.5 eV. Three changes of channel on silica were 0.95 eV off, against 0.57. Six conduction edges by internal photoemission were from 0.4 eV too low to 1.4 eV too high. These figures are from before hydrogen was tethered to the anions in the melt. The channel's gap, which the barrier for electrons subtracts, is unchecked, as are the density, the permittivity and the bonds.", "properties": {}}, "caveats": ["The barriers rest on the dipoles of the film's faces, which the potential and the assumed amount of hydrogen set, and the standard errors leave that out. The potential feels no long-range field, and nothing keeps a film unpolarised. So a stack's barriers are for the film's middle, between faces whose own can differ by 2 eV. An insulator that is grown on a sheet may meet it quite differently, and its screening of the sheet's gap isn't included.", "A stack has a gap if r²SCAN gives it over 0.3 eV at its one k-point. The others are averaged in, and the mean is unsound if they are the majority.", "By our own rule, a cell is partly crystallised if its cations' strongest Bragg peak is over half a perfect crystal's. Glassy ones have 0.15 to 0.4 of it, and some lie between.", "The hybrid's gaps of these glasses can miss those of real films by about 2 eV either way. Silica's is 9.9 eV against a measured 8.9 (Afanas'ev and Stesmans, 2000).", "The quick quench leaves defects in some films, such as molecules of water, or silicon with under four anions."], "this_stack": {"electron_barrier_ev": 2.337, "hole_barrier_ev": 4.808, "r2scan_gap_at_one_k_point_ev": 2.278}, "mean_of_all_stacks": {"electron_barrier_ev": 1.637, "hole_barrier_ev": 5.508, "percent_with_a_gap": 87.5}, "partly_crystallised": false, "strongest_bragg_peak_of_the_cations": 0.304, "closest_pair_across_without_hydrogen": {"atoms": "Se–O", "angstrom": 3.17}, "hydrogens_on_no_anion": 0, "quench_ps": 14.4, "structure_from_learned_potential": {"lattice_angstrom": [[11.424, 0.0, 0.0], [-5.712, 9.894, 0.0], [0.0, 0.0, 28.151]], "sites_fractional": [["W", 0.1526, 0.6566, 0.0536], ["Se", 0.8197, 0.3249, 0.9951], ["Se", 0.819, 0.3233, 0.1131], ["W", 0.3197, 0.991, 0.0536], ["Se", 0.9861, 0.6571, 0.9954], ["Se", 0.9876, 0.6581, 0.1135], ["W", 0.1527, 0.1572, 0.0544], ["Se", 0.8192, 0.823, 0.9957], ["Se", 0.8195, 0.8239, 0.1136], ["W", 0.3187, 0.4896, 0.054], ["Se", 0.9863, 0.157, 0.9952], ["Se", 0.9856, 0.1573, 0.1135], ["W", 0.486, 0.8235, 0.0539], ["Se", 0.1525, 0.4896, 0.9947], ["Se", 0.1526, 0.4907, 0.113], ["W", 0.4865, 0.3238, 0.0546], ["Se", 0.1528, 0.9912, 0.9949], ["Se", 0.1536, 0.9911, 0.1129], ["W", 0.653, 0.6566, 0.0549], ["Se", 0.32, 0.3231, 0.9955], ["Se", 0.3194, 0.324, 0.1134], ["W", 0.8194, 0.9905, 0.0544], ["Se", 0.4869, 0.656, 0.9954], ["Se", 0.4845, 0.6561, 0.113], ["W", 0.6528, 0.1571, 0.0539], ["Se", 0.3199, 0.8239, 0.9945], ["Se", 0.3182, 0.8233, 0.1118], ["W", 0.8201, 0.4909, 0.0548], ["Se", 0.4871, 0.1589, 0.9948], ["Se", 0.486, 0.1563, 0.1132], ["W", 0.9868, 0.8244, 0.0543], ["Se", 0.6538, 0.4905, 0.9964], ["Se", 0.6529, 0.4901, 0.1142], ["W", 0.9858, 0.3238, 0.0541], ["Se", 0.6536, 0.9905, 0.9949], ["Se", 0.6519, 0.9904, 0.1128], ["O", 0.8487, 0.3461, 0.6076], ["O", 0.7632, 0.5961, 0.6626], ["P", 0.3589, 0.5993, 0.8667], ["P", 0.8494, 0.7182, 0.8633], ["O", 0.8185, 0.7993, 0.5235], ["P", 0.6214, 0.0071, 0.3126], ["O", 0.7268, 0.4732, 0.4072], ["O", 0.1705, 0.8664, 0.6366], ["O", 0.8608, 0.5996, 0.4796], ["O", 0.239, 0.3336, 0.7823], ["O", 0.1704, 0.6983, 0.4989], ["P", 0.9366, 0.7519, 0.765], ["P", 0.5784, 0.2827, 0.7077], ["O", 0.3045, 0.1873, 0.4489], ["P", 0.9742, 0.9003, 0.2753], ["O", 0.863, 0.821, 0.7542], ["O", 0.925, 0.7015, 0.8185], ["O", 0.7374, 0.3878, 0.709], ["O", 0.578, 0.1663, 0.7409], ["O", 0.9557, 0.5375, 0.6692], ["O", 0.3584, 0.6665, 0.2455], ["O", 0.923, 0.1678, 0.2376], ["O", 0.4194, 0.8923, 0.2111], ["O", 0.2852, 0.8637, 0.3276], ["O", 0.8313, 0.3332, 0.2277], ["P", 0.0577, 0.5455, 0.387], ["O", 0.5358, 0.2482, 0.5253], ["P", 0.7102, 0.0482, 0.4605], ["O", 0.7098, 0.1252, 0.2793], ["O", 0.4822, 0.3304, 0.3869], ["O", 0.7671, 0.0133, 0.755], ["O", 0.3855, 0.7175, 0.4666], ["P", 0.1312, 0.1814, 0.7958], ["P", 0.4067, 0.1934, 0.4179], ["P", 0.8263, 0.4846, 0.45], ["O", 0.2799, 0.7205, 0.6324], ["O", 0.4934, 0.3349, 0.7236], ["O", 0.606, 0.7997, 0.5539], ["P", 0.4827, 0.8187, 0.2317], ["O", 0.5345, 0.0492, 0.342], ["O", 0.2788, 0.6714, 0.8776], ["O", 0.9407, 0.3115, 0.305], ["O", 0.0818, 0.4171, 0.3749], ["P", 0.5138, 0.7645, 0.4365], ["O", 0.3505, 0.0794, 0.3777], ["O", 0.8217, 0.6149, 0.8986], ["O", 0.3071, 0.4295, 0.2319], ["O", 0.9599, 0.9395, 0.2228], ["O", 0.8991, 0.6152, 0.7393], ["O", 0.3263, 0.4809, 0.8954], ["O", 0.767, 0.9277, 0.6228], ["O", 0.3553, 0.0936, 0.6053], ["O", 0.4912, 0.1562, 0.8272], ["O", 0.4356, 0.556, 0.307], ["P", 0.9916, 0.2911, 0.8435], ["O", 0.1136, 0.052, 0.6079], ["P", 0.4814, 0.0892, 0.6231], ["O", 0.2536, 0.0796, 0.6869], ["P", 0.7118, 0.8264, 0.5121], ["P", 0.4921, 0.0843, 0.7854], ["O", 0.743, 0.9288, 0.8652], ["O", 0.5148, 0.7151, 0.8722], ["P", 0.0879, 0.3572, 0.3266], ["P", 0.61, 0.9172, 0.7589], ["O", 0.6236, 0.5423, 0.347], ["P", 0.3254, 0.5314, 0.2693], ["O", 0.3799, 0.1007, 0.2925], ["O", 0.5677, 0.0689, 0.5909], ["O", 0.8905, 0.2456, 0.7134], ["O", 0.5969, 0.8124, 0.2113], ["O", 0.1102, 0.4644, 0.6352], ["P", 0.222, 0.464, 0.7807], ["O", 0.5035, 0.3748, 0.9075], ["P", 0.6503, 0.7975, 0.8438], ["P", 0.8878, 0.1635, 0.7527], ["O", 0.7621, 0.9796, 0.4967], ["O", 0.0136, 0.1405, 0.7576], ["O", 0.7095, 0.6994, 0.8407], ["O", 0.8098, 0.1489, 0.4289], ["O", 0.66, 0.339, 0.3285], ["P", 0.2632, 0.0773, 0.2559], ["O", 0.2071, 0.5098, 0.7348], ["O", 0.7118, 0.9752, 0.344], ["P", 0.2717, 0.8344, 0.6583], ["O", 0.2501, 0.9702, 0.2202], ["O", 0.0153, 0.5899, 0.3456], ["O", 0.2278, 0.752, 0.8], ["O", 0.5604, 0.2162, 0.6576], ["O", 0.3204, 0.885, 0.4358], ["O", 0.602, 0.7999, 0.7918], ["O", 0.0581, 0.5873, 0.5863], ["O", 0.5275, 0.7032, 0.6356], ["O", 0.5318, 0.1836, 0.437], ["P", 0.2281, 0.8367, 0.7612], ["O", 0.1292, 0.2566, 0.324], ["P", 0.1973, 0.5883, 0.5984], ["O", 0.7511, 0.3402, 0.4739], ["O", 0.1275, 0.0098, 0.2866], ["P", 0.6379, 0.8113, 0.6097], ["P", 0.6294, 0.4109, 0.3643], ["O", 0.6355, 0.1017, 0.4948], ["P", 0.9715, 0.4639, 0.623], ["O", 0.0955, 0.8451, 0.757], ["P", 0.7749, 0.8741, 0.3422], ["O", 0.5888, 0.9268, 0.4338], ["O", 0.3473, 0.9855, 0.7624], ["O", 0.6111, 0.7397, 0.4704], ["O", 0.0632, 0.2016, 0.8433], ["P", 0.5942, 0.5968, 0.3004], ["O", 0.8066, 0.8458, 0.3887], ["O", 0.1898, 0.6374, 0.4127], ["O", 0.191, 0.4924, 0.2959], ["O", 0.2373, 0.7806, 0.7109], ["O", 0.9271, 0.7597, 0.2858], ["P", 0.2136, 0.0448, 0.637], ["O", 0.5244, 0.8776, 0.2865], ["O", 0.3488, 0.5716, 0.8106], ["P", 0.3738, 0.006, 0.3361], ["O", 0.534, 0.867, 0.7157], ["P", 0.8554, 0.2467, 0.2586], ["O", 0.2846, 0.5773, 0.5643], ["O", 0.934, 0.8693, 0.8777], ["O", 0.5007, 0.7098, 0.3889], ["O", 0.4138, 0.9608, 0.6609], ["O", 0.9462, 0.3099, 0.889], ["O", 0.2919, 0.2074, 0.2355], ["O", 0.8955, 0.9595, 0.3064], ["O", 0.6171, 0.5555, 0.2544], ["P", 0.8278, 0.5385, 0.6904], ["O", 0.5586, 0.9909, 0.7947], ["P", 0.6063, 0.2219, 0.4883], ["O", 0.1821, 0.0904, 0.8021], ["O", 0.0997, 0.4272, 0.8174], ["O", 0.8766, 0.2186, 0.8043], ["O", 0.6694, 0.755, 0.3092], ["P", 0.2588, 0.7507, 0.4577], ["O", 0.9426, 0.4697, 0.4258], ["H", 0.9166, 0.1575, 0.2032], ["H", 0.884, 0.8663, 0.2062], ["H", 0.3175, 0.9362, 0.2195], ["H", 0.3007, 0.3339, 0.2373], ["H", 0.2573, 0.7111, 0.8494], ["H", 0.8824, 0.9181, 0.876], ["H", 0.4457, 0.4075, 0.8957], ["H", 0.5818, 0.4115, 0.8873]]}, "structure_after_r2scan": {"lattice_angstrom": [[11.424, 0.0, 0.0], [-5.712, 9.894, 0.0], [0.0, 0.0, 28.151]], "sites_fractional": [["W", 0.1245, 0.6613, 0.0541], ["Se", 0.7919, 0.3293, 0.995], ["Se", 0.7915, 0.3288, 0.1139], ["W", 0.2923, 0.9956, 0.0544], ["Se", 0.9579, 0.6618, 0.995], ["Se", 0.9587, 0.6617, 0.1139], ["W", 0.1257, 0.1619, 0.0551], ["Se", 0.7911, 0.8277, 0.9956], ["Se", 0.7928, 0.8284, 0.1142], ["W", 0.2908, 0.4943, 0.0546], ["Se", 0.9587, 0.1617, 0.9957], ["Se", 0.9586, 0.1628, 0.1142], ["W", 0.4586, 0.829, 0.0547], ["Se", 0.1248, 0.4945, 0.9948], ["Se", 0.1248, 0.4955, 0.1139], ["W", 0.4585, 0.3283, 0.0549], ["Se", 0.1254, 0.9959, 0.9952], ["Se", 0.1261, 0.9949, 0.1139], ["W", 0.625, 0.6613, 0.0553], ["Se", 0.2916, 0.3275, 0.9956], ["Se", 0.2921, 0.329, 0.1143], ["W", 0.7918, 0.9949, 0.0549], ["Se", 0.4585, 0.6617, 0.9959], ["Se", 0.4569, 0.6611, 0.114], ["W", 0.6256, 0.1622, 0.0543], ["Se", 0.292, 0.8288, 0.9951], ["Se", 0.2902, 0.8277, 0.1133], ["W", 0.7916, 0.4954, 0.0546], ["Se", 0.4589, 0.1625, 0.9951], ["Se", 0.4592, 0.1615, 0.114], ["W", 0.959, 0.8285, 0.0545], ["Se", 0.6243, 0.495, 0.9956], ["Se", 0.6253, 0.4947, 0.1145], ["W", 0.9582, 0.3292, 0.0546], ["Se", 0.6258, 0.9951, 0.9951], ["Se", 0.6257, 0.9961, 0.1136], ["O", 0.8019, 0.309, 0.6], ["O", 0.7214, 0.5684, 0.6562], ["P", 0.3564, 0.6001, 0.8667], ["P", 0.8253, 0.681, 0.8573], ["O", 0.8326, 0.8174, 0.5374], ["P", 0.6607, 0.0233, 0.3123], ["O", 0.7462, 0.4966, 0.4191], ["O", 0.15, 0.829, 0.6223], ["O", 0.9321, 0.6343, 0.4784], ["O", 0.2244, 0.3244, 0.786], ["O", 0.2339, 0.7415, 0.5195], ["P", 0.9103, 0.7276, 0.7574], ["P", 0.55, 0.2481, 0.7], ["O", 0.3411, 0.1869, 0.4568], ["P", 0.0031, 0.9122, 0.2782], ["O", 0.8394, 0.7995, 0.747], ["O", 0.8977, 0.6714, 0.8095], ["O", 0.7053, 0.3624, 0.7014], ["O", 0.5523, 0.1559, 0.7427], ["O", 0.916, 0.5115, 0.6571], ["O", 0.3835, 0.6815, 0.2505], ["O", 0.9792, 0.2076, 0.2378], ["O", 0.445, 0.9002, 0.2118], ["O", 0.3295, 0.8847, 0.3299], ["O", 0.8724, 0.3621, 0.2367], ["P", 0.0911, 0.5556, 0.3991], ["O", 0.5654, 0.236, 0.5355], ["P", 0.753, 0.0709, 0.4599], ["O", 0.7596, 0.1364, 0.2796], ["O", 0.5106, 0.3412, 0.3948], ["O", 0.7586, 0.0218, 0.762], ["O", 0.4202, 0.7328, 0.4752], ["P", 0.0997, 0.1753, 0.7918], ["P", 0.4464, 0.2039, 0.425], ["P", 0.8613, 0.5065, 0.4543], ["O", 0.2337, 0.6635, 0.6267], ["O", 0.4531, 0.2932, 0.7029], ["O", 0.6421, 0.8804, 0.5476], ["P", 0.508, 0.8261, 0.2327], ["O", 0.5784, 0.0752, 0.3404], ["O", 0.2787, 0.6762, 0.8752], ["O", 0.9801, 0.3237, 0.3117], ["O", 0.119, 0.4345, 0.3826], ["P", 0.5463, 0.7852, 0.4431], ["O", 0.4014, 0.0932, 0.3844], ["O", 0.7898, 0.5652, 0.8873], ["O", 0.3352, 0.438, 0.2404], ["O", 0.9829, 0.946, 0.2262], ["O", 0.8735, 0.5932, 0.7289], ["O", 0.3241, 0.4847, 0.8967], ["O", 0.7517, 0.9742, 0.6286], ["O", 0.356, 0.0513, 0.5949], ["O", 0.4187, 0.1029, 0.8228], ["O", 0.4684, 0.5811, 0.3122], ["P", 0.9688, 0.2974, 0.8378], ["O", 0.12, 0.0246, 0.5858], ["P", 0.4656, 0.0373, 0.6209], ["O", 0.2306, 0.0412, 0.6713], ["P", 0.7451, 0.8604, 0.5169], ["P", 0.4524, 0.0529, 0.7812], ["O", 0.7496, 0.9183, 0.8621], ["O", 0.5122, 0.7168, 0.87], ["P", 0.1282, 0.3769, 0.3336], ["P", 0.6028, 0.9152, 0.7586], ["O", 0.6436, 0.556, 0.3555], ["P", 0.3548, 0.5452, 0.2732], ["O", 0.4075, 0.1231, 0.2987], ["O", 0.5602, 0.0126, 0.5922], ["O", 0.8435, 0.2221, 0.7026], ["O", 0.6184, 0.8133, 0.2126], ["O", 0.0596, 0.4166, 0.6297], ["P", 0.2158, 0.4601, 0.782], ["O", 0.4908, 0.3477, 0.8919], ["P", 0.6474, 0.7902, 0.8416], ["P", 0.8669, 0.1703, 0.746], ["O", 0.8216, 0.0057, 0.4896], ["O", 0.0026, 0.1647, 0.7488], ["O", 0.6927, 0.6815, 0.8363], ["O", 0.8355, 0.1675, 0.4237], ["O", 0.7018, 0.3652, 0.3399], ["P", 0.2948, 0.0859, 0.2589], ["O", 0.1994, 0.497, 0.7345], ["O", 0.74, 0.9847, 0.3471], ["P", 0.2371, 0.7865, 0.6489], ["O", 0.2887, 0.9811, 0.2254], ["O", 0.0822, 0.6327, 0.3599], ["O", 0.2067, 0.7276, 0.7918], ["O", 0.5464, 0.1575, 0.6562], ["O", 0.332, 0.8767, 0.4399], ["O", 0.5977, 0.7975, 0.7896], ["O", 0.0214, 0.5382, 0.5756], ["O", 0.5024, 0.7669, 0.6193], ["O", 0.5781, 0.2054, 0.4446], ["P", 0.2005, 0.8067, 0.7523], ["O", 0.174, 0.2793, 0.3335], ["P", 0.156, 0.5346, 0.5915], ["O", 0.7808, 0.3785, 0.4877], ["O", 0.1577, 0.0275, 0.2872], ["P", 0.6237, 0.89, 0.6046], ["P", 0.6589, 0.4322, 0.3735], ["O", 0.6998, 0.1341, 0.4998], ["P", 0.9277, 0.4242, 0.6146], ["O", 0.0705, 0.8198, 0.7503], ["P", 0.8066, 0.8873, 0.3457], ["O", 0.6155, 0.948, 0.4415], ["O", 0.3257, 0.9526, 0.7483], ["O", 0.6486, 0.7644, 0.4753], ["O", 0.0214, 0.1911, 0.8366], ["P", 0.6199, 0.6079, 0.3064], ["O", 0.8382, 0.86, 0.3924], ["O", 0.1915, 0.617, 0.4402], ["O", 0.2246, 0.5111, 0.3034], ["O", 0.1948, 0.7419, 0.7018], ["O", 0.9638, 0.7751, 0.2915], ["P", 0.2022, 0.0074, 0.6207], ["O", 0.5604, 0.8967, 0.2864], ["O", 0.3445, 0.5673, 0.8102], ["P", 0.4164, 0.0266, 0.339], ["O", 0.5394, 0.8747, 0.7128], ["P", 0.9031, 0.2721, 0.2626], ["O", 0.2414, 0.5099, 0.5609], ["O", 0.9202, 0.825, 0.8765], ["O", 0.5293, 0.7303, 0.3953], ["O", 0.383, 0.9067, 0.6543], ["O", 0.9122, 0.3103, 0.8817], ["O", 0.3269, 0.2148, 0.2337], ["O", 0.9278, 0.9735, 0.3102], ["O", 0.6439, 0.5563, 0.263], ["P", 0.7922, 0.5139, 0.6819], ["O", 0.5314, 0.9732, 0.7932], ["P", 0.6481, 0.2385, 0.4964], ["O", 0.1309, 0.0684, 0.7956], ["O", 0.0973, 0.4323, 0.8189], ["O", 0.8707, 0.2529, 0.7926], ["O", 0.7043, 0.7673, 0.3129], ["P", 0.2895, 0.7601, 0.4714], ["O", 0.9464, 0.4593, 0.4241], ["H", 0.9703, 0.1995, 0.203], ["H", 0.9022, 0.8759, 0.2105], ["H", 0.3584, 0.9421, 0.2216], ["H", 0.3269, 0.303, 0.242], ["H", 0.2525, 0.7077, 0.8465], ["H", 0.8827, 0.8865, 0.8762], ["H", 0.4478, 0.3983, 0.9014], ["H", 0.5862, 0.4074, 0.8972]]}, "definitions": "The barrier for holes is the channel's valence edge less the insulator's, and that for electrons is the insulator's conduction edge less the channel's. By our own rule, the glass's valence edge passes over one filled level for every 20 anions, which in oxides usually puts it 0.2 to 0.7 eV under the highest, and with nitrogen can put it further. Its conduction edge passes over up to as many empty levels that are spread over fewer than ten atoms.", "run_times": ["r²SCAN and HSE06 on the channel in our DFT code, 2 runs (3 to 12 atoms): 24 to 45 s each on 16 vCPUs (AMD EPYC, Intel Xeon).", "melt, quench and vibrations of the glass with PET-MAD, 6 runs (112 atoms): 2,227 to 4,585 s each on 4 vCPUs (AMD EPYC).", "r²SCAN relaxation of the glass in our DFT code, 6 runs (112 atoms): 419 to 1,302 s each on 16 vCPUs (AMD EPYC, Intel Xeon).", "levels of the glass in our DFT code, once with HSE06 and twice with dielectric-dependent PBE0, 6 runs (112 atoms): 231 to 445 s each on 16 vCPUs (AMD EPYC, Intel Xeon).", "melt and quench of the film with PET-MAD, 16 runs (145 atoms): 1,246 to 2,628 s each on 4 vCPUs (AMD EPYC, Intel Xeon).", "relaxation of the sheet on the film with PET-MAD and D3, 16 runs (181 atoms): 452 to 1,243 s each on 4 vCPUs (AMD EPYC).", "r²SCAN+rVV10 relaxation of the stack in our DFT code, 16 runs (181 atoms): 85 to 375 s each on 16 vCPUs (AMD EPYC, Intel Xeon)."]}